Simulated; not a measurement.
{"formula": "DyFe4Ge2", "space_group": "P4_2/mnm", "property": "orbital make-up of the electronic states", "method": {"name": "r²SCAN, with Löwdin's projections of the states", "program": "our DFT code", "known_error": "In our tests on 61 crystals, our DFT code and VASP agreed within 0.05 eV on a centre and 1 point on a share nine times in ten, but another choice of orbitals often changes a share by 10 to 60% of itself, and typically moves a centre by 0.1 eV, or by 0.3 for an early metal's d and 0.7 for a metal's p."}, "notes": ["Our DFT code projects the states on free atoms' orbitals, made orthogonal by Löwdin's method, and our own script averages over energy, so counts and shares are approximate.", "A shell's centre is the mean energy of the middle 80% of its filled states, over all its element's atoms, and its marks are the means around their 10% and 90% points. Its count includes its share of the bonds, so a formally empty shell has one too.", "Energies are from the Fermi level, and states are counted down to −12 eV, or −17 for Dy 5d, Ge 4s and Ge 4p. A shell may have gaps between its marks, so its centre is a mean and needn't be a level. Weight in a distant band can pull a mark far out, and the centre too.", "Densities of states are of both spins, and are converged to about 5%, except beside narrow peaks and in dips. Those at the Fermi level are averaged over about 0.1 eV, so beside a steep edge they take in its tail.", "The rest of the states lies in shells that aren't named, such as most elements' outer s, or in no orbital, as between the atoms. Most metals' empty p shells aren't projected on, so their neighbours' counts and shares take in part of that weight.", "The d shell of Dy is wide enough to take in part of the neighbours' states, so its weight in the filled states and at the Fermi level can be too high.", "The remaining notes are on the crystal's structure and ground state.", "Dy is calculated as trivalent, with its 4f electrons held in the core, so their moment and levels are left out. Its PAW file is pslibrary's, regenerated with an added f projector that was set by agreement with VASP.", "r²SCAN puts the magnetic metals Cr, Fe and Co too low in energy beside many of their compounds, so one that has been made can seem unstable, most of all where that element is among its competing phases.", "r²SCAN can give a metal moments that are too large, or that the real one lacks, and can choose the wrong order."], "caution": "The crystal's structure or ground state is in some doubt; see the notes after the results.", "structure": {"cell": {"a": 7.714, "c": 3.558}, "sites": [["Dy", "2a", 0, 0, 0], ["Fe", "8i", 0.1518, 0.5776, 0], ["Ge", "4f", 0.283, 0.283, 0]], "relaxed_in": "r²SCAN", "starting_structure": "a calculated one from the Materials Project"}, "values": {"filled_shells": {"Dy 5d": {"electrons_per_atom": 2.4, "centre_eV": -2.47, "lower_mark_eV": -7.9, "upper_mark_eV": -0.5}, "Fe 3d": {"electrons_per_atom": 6.7, "centre_eV": -2.7, "lower_mark_eV": -4.6, "upper_mark_eV": -0.8}, "Ge 4s": {"electrons_per_atom": 1.4, "centre_eV": -9.44, "lower_mark_eV": -10.6, "upper_mark_eV": -4.9}, "Ge 4p": {"electrons_per_atom": 3.3, "centre_eV": -3.52, "lower_mark_eV": -5.7, "upper_mark_eV": -1.0}}, "states_at_the_fermi_level_per_eV_per_atom": 0.5, "mean_states_per_eV_per_atom_in_ranges_from_the_fermi_level": {"−1.5 to 0 eV": 0.84, "−0.3 to 0 eV": 0.58, "0 to 0.3 eV": 0.44, "0 to 1.5 eV": 0.7}, "shares_at_the_fermi_level_percent": {"Fe 3d": 63, "Ge 4p": 18, "Dy 5d": 10, "Ge 4s": 1, "the rest": 6}, "states_at_the_fermi_level_per_eV_per_atom_of_its_element": {"Dy 5d": 0.36, "Fe 3d": 0.56, "Ge 4s": 0.021, "Ge 4p": 0.32}}, "ground_state": {"method": "r²SCAN", "program": "our DFT code", "energy_above_hull_meV_per_atom": 67, "magnetic_order_without_4f_moments": "ferromagnetic"}, "notes_on_the_results": {"notes": ["Within 1.5 eV of the Fermi level the density of states, per eV and atom and averaged over about 0.1 eV, is highest (1.12) at −1.30 eV. Within 1.5 eV of the Fermi level it is lowest (0.43) at +0.20 eV.", "The remaining notes are on the crystal's structure and ground state.", "Another structure of this formula, one built by analogy with a form of ErFe₄Ge₂, in space group Pnnm, lies 28 meV per atom below the crystal."]}, "run_times": {"this_property": ["Our DFT code, r²SCAN single point with density of states (14 atoms, 250 k-points, 1,458-point k-mesh for the density of states, spin-polarised): 60 s on 16 vCPUs (AMD EPYC)."]}}